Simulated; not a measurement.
{"formula": "AgSbS2", "space_group": "Pnma", "property": "lattice thermal conductivity", "of": {"temperature_K": 600}, "method": {"name": "the phonons' Boltzmann equation with three-phonon, four-phonon and isotope scattering, and wave-like tunnelling between branches, on forces from r²SCAN+rVV10", "program": "The DFT code, phono3py 4.13 and FourPhonon 1.3, with our own scripts for the force constants", "known_error": "In our tests near 300 K, some in PBEsol, crystals that were too anharmonic for this method or had imaginary modes came out at 0.3 to 4 times the measured value."}, "notes": ["The crystal is taken as perfectly ordered, and any mixing of its elements on one kind of site, as in a solid solution, would usually lower the conductivity, and greatly if their masses differ widely.", "Wavevectors q are in the reciprocal axes of the conventional cell.", "The values leave out spin–orbit coupling.", "The remaining notes are on the crystal's structure and ground state.", "r²SCAN+rVV10 puts Cu's and Ag's filled d levels too high, so such a compound's gap is typically 0.6 to 1.1 eV too narrow, and can close."], "caution": "Some of these results are doubtful; see the notes after them.", "values": {"conductivity_W_per_m_K": null}, "structure": {"cell": {"a": 6.195, "b": 3.858, "c": 15.555}, "sites": [["Ag", "4c", 0.2364, 0.25, 0.1784], ["Sb", "4c", 0.2417, 0.25, 0.9427], ["S", "4c", 0.1315, 0.25, 0.5813], ["S", "4c", 0.3261, 0.25, 0.3351]], "relaxed_in": "r²SCAN+rVV10", "starting_structure": "a calculated one from the Open Quantum Materials Database"}, "ground_state": {"method": "r²SCAN+rVV10", "program": "dft", "energy_above_hull_meV_per_atom": 16, "magnetic_order": "none"}, "notes_on_the_results": {"notes": ["The conductivity isn't settled, since in displacements as large as thermal motion's at 600 K the cubic forces are 31.7% of the harmonic ones, and we trust force constants of the lattice at rest only up to 30%. The fitted force constants give no imaginary phonon.", "Its phonons' widths are on average 18.6% of their frequencies, counting none as over 100%, where we trust this perturbation theory only up to 8%. The solution itself came to 0.51 W/(m K), as a mean over directions. That and the figures below may be far off, and count as no values. In our tests, crystals that were too anharmonic mostly came out at 0.4 to 0.9 times their measured conductivities, but CuI at 4 times. The force constants were fitted to the forces in 86 randomly displaced supercells, with Born charges found by perturbation theory with r²SCAN.", "By direction, the solution came to 0.37 W/(m K) along a, 0.77 along b and 0.39 along c.", "The heat capacity is 1.75 MJ/(m³ K). In displacements as large as classical thermal motion's, the cubic forces are 32% of the harmonic ones. The strongest bonds set that figure, which says little of a loosely held atom. Over all the modes, most of which carry little heat, the phonons' widths are on average 18.6% of their frequencies. Four-phonon collisions make 31% of the scattering of those that carry the heat.", "Half of the heat is carried by phonons below 29 cm⁻¹, and nine tenths below 160, in a spectrum that reaches 346. Half is carried by free paths of over 2.6 nm, in modes that hold 1.5% of the heat capacity. Half is carried by phonons that are faster than 1.4 km/s, and half by those that live longer than 2.0 ps. These medians follow whichever modes still carry the heat, so more scattering can raise them. Those figures are of the mean over directions. In the worst one, half of the heat is carried by modes that hold 0.33% of the heat capacity, and the carriers' velocities have a median component that way of 1.0 km/s, and their lifetimes a median of 3.4 ps. In the best, those are 2.0%, 1.3 km/s and 1.2 ps.", "By frequency, in steps of 25 cm⁻¹ from zero, the shares of the heat are 39, 28, 11, 3, 4, 4, 2, 1, 1 and 2%, with 4% above 250. By branch, counted from the lowest at each wavevector, the first 6 carry 14, 18, 8, 8, 11 and 2%, and the other 42 together 39%.", "These are the 8 modes with the largest shares of the heat on this mesh of 405 wavevectors, each with its number of equivalent wavevectors, its frequency, speed and lifetime, and their joint share: branch 2 at q = (0, 1/15, 0), ×2, 10 cm⁻¹, 1.8 km/s, 33 ps, 3.8%; branch 2 at q = (1/9, 1/15, 0), ×4, 16 cm⁻¹, 1.8 km/s, 14 ps, 3.1%; branch 5 at q = (0, 0, 1/3), ×2, 26 cm⁻¹, 3.4 km/s, 5.0 ps, 3.0%; branch 4 at q = (1/9, 0, 0), ×2, 19 cm⁻¹, 2.9 km/s, 7.8 ps, 2.5%; branch 5 at q = (0, 1/15, 0), ×2, 22 cm⁻¹, 3.1 km/s, 6.0 ps, 2.1%; branch 1 at q = (1/9, 1/15, 1/3), ×8, 17 cm⁻¹, 1.7 km/s, 5.5 ps, 2.0%; branch 2 at q = (1/9, 1/15, 1/3), ×8, 19 cm⁻¹, 1.5 km/s, 5.7 ps, 1.8%; branch 2 at q = (1/9, 0, 0), ×2, 9 cm⁻¹, 1.4 km/s, 22 ps, 1.7%. The modes nearest Γ also stand for the longer waves that the mesh misses, so their shares, and those of the lowest frequencies, depend on the mesh. The four-phonon rates are sampled at random, so the lifetime and share of a mode that is scattered mostly that way can be far off.", "It would be 25% higher without four-phonon scattering, the same with one isotope of each element, and 1% lower by relaxation times, which treat every collision as resisting the flow. Tunnelling between modes gives 52% of it, or 0.26 W/(m K), which is left out of the shares of the heat above. Our own correction for the longest sound waves, which phono3py's mesh samples poorly, gives 6% of the conductivity. In grains of 100 nm, whose walls scatter every phonon, it is 0.49 W/(m K), or 96% as much. That includes 0.26 W/(m K) of tunnelling, which was calculated again with the walls' scattering added to the modes' widths. Of the heat in those grains, tunnelling aside, half is carried below 31 cm⁻¹ and nine tenths below 173, and the lowest three branches carry 38%. With tunnelling, the conductivity within such a grain is 0.36 W/(m K) along a, 0.74 along b and 0.38 along c. Tunnelling isn't calculated again for the mean values without four-phonon scattering and with one isotope of each element, but is held at 0.26 W/(m K).", "By the fitted force constants, the lowest optical mode at Γ is 10 cm⁻¹, moving the atoms mostly along b, with 51% of its kinetic energy on Sb, 33% on Ag and 16% on S; and the lowest mode of the waves that double the cell, at q = (0, 0, 1/2), is 9 cm⁻¹, moving the atoms mostly along b, with 47% of its kinetic energy on Sb, 35% on Ag and 18% on S. Under 40 cm⁻¹ the fit can be off by tens of cm⁻¹, and can hide a weak instability. A mode can be low because its atoms are heavy, so these shares needn't show which atom is held most loosely.", "At 600 K its phonons are strongly damped. Heat then also shifts their frequencies, which is left out, and can change the value by a third or more.", "Its harmonic spectrum, by frozen waves, leaves it unsettled whether any mode is imaginary.", "The remaining notes are on the crystal's structure and ground state.", "The crystal lies 16 meV per atom above another structure of this formula, a measured one (COD 9002733) in space group C2/c."]}, "run_times": {"this_property": ["Drawing of randomly displaced supercells: 1 s on 4 vCPUs (Intel Xeon).", "r²SCAN+rVV10 single point, 90 runs: from 6 s (48 atoms, 5 k-points) to 69 s (80 atoms, 12 k-points) on 16 vCPUs, summing to 39 min.", "r²SCAN DFPT permittivity and Born charges with their ground state (16 atoms, 48 k-points, 162-point k-mesh for the density and further k-points of its own for the field's response): 1.7 min on 16 vCPUs (Intel Xeon).", "phono3py and FourPhonon, phonon Boltzmann transport with three-phonon scattering and randomly sampled four-phonon processes, after a fit of force constants to given forces (16 atoms, 405 three-phonon q-points): 3.1 min on 16 vCPUs (AMD EPYC).", "Together these used 12 vCPU-hours."]}}